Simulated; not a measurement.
{"formula": "Sc2S3", "space_group": "P-1", "property": "point defect", "of": {"defect": "interstitial S"}, "method": {"name": "HSE06 supercell at one k-point, with the atoms held where r²SCAN left them after a search in PBEsol, and corrected for its size", "program": "VASP 6.6.1, with our DFT code for the band gap and the permittivities, and pydefect 0.10.1 for the correction"}, "notes": ["Charges from 0 to −2 were calculated, in a supercell of 60 atoms whose images lie 11.1 Å apart. There, at one mean-value k-point, away from Γ, VASP relaxed ten defect structures with PBEsol, and then, with r²SCAN, the best at each charge that the defect held. A relaxation stops, often at its first step in the second functional, once it is predicted to gain under 4 meV more in the first or 8 meV in the second, and that gain is counted. One that runs out of steps may have up to 50 meV left. The size correction (after Kumagai and Oba) uses a static permittivity of 19 to 20 by axis.", "Only its likeliest places were calculated, so a lower one may have been missed. Only the nearest neighbours are listed, so longer bonds may be left out.", "The remaining notes are on the crystal's structure and ground state.", "The gap in r²SCAN is typically 20 to 30% too narrow, by our tests."], "caution": "The crystal's structure or ground state is in some doubt; see the notes after the results.", "values": {"host_band_gap_eV": 2.23, "stable_charges": [0], "further_charges_may_be_stable": true, "transition_levels": []}, "structure": {"cell": {"a": 6.41, "b": 6.409, "c": 12.266, "alpha": 79.98, "beta": 85.02, "gamma": 60.04}, "sites": [["Sc", "1a", 0, 0, 0], ["Sc", "1g", 0, 0.5, 0.5], ["Sc", "2i", 0.3324, 0.3327, 0], ["Sc", "2i", 0.3329, 0.8409, 0.4778], ["Sc", "2i", 0.3349, 0.7474, 0.7531], ["S", "2i", 0.0086, 0.7069, 0.8806], ["S", "2i", 0.0258, 0.1134, 0.6186], ["S", "2i", 0.3214, 0.4858, 0.6185], ["S", "2i", 0.3335, 0.0309, 0.8806], ["S", "2i", 0.343, 0.6171, 0.1213], ["S", "2i", 0.3467, 0.218, 0.3815]], "relaxed_in": "r²SCAN", "starting_structure": "a guess, made by putting other elements into another crystal's structure, and relaxing or resizing it with learned potentials"}, "ground_state": {"method": "r²SCAN", "program": "our DFT code", "energy_above_hull_meV_per_atom": 12, "magnetic_order": "none"}, "notes_on_the_results": {"notes": ["VASP then ran HSE06 on two of the defect's structures and on the perfect cell, with the atoms held. Those are the states that were stable in r²SCAN or might become so, and the hybrid hasn't tested any other charge. The valence-band top is the perfect cell's highest level, moved by r²SCAN's step from its k-point to the true top, and the gap of 2.2 eV is HSE06's by our DFT code.", "The defect is neutral at every Fermi level, with no level found in the gap. No positive state was found to be stable in the gap. No negative state was found to be stable in the gap (though the crossing (0/−1) lies only 0.06 eV inside the conduction band).", "Counting from the valence-band top, the study from r²SCAN's energies, in the same gap, has no level in the gap.", "At a charge of 0, it has 1 S at 2.12 Å and 1 Sc at 2.52 Å, and one S atom has moved 1.1 Å away from it.", "No run was made at a positive charge, since the search stops where PBEsol shows no level of the defect's own for more holes, so such a state isn't ruled out.", "The remaining notes are on the crystal's structure and ground state.", "The crystal lies 12 meV per atom above another structure of this formula, one from the Materials Project in space group Fddd."], "on_the_method": {"known_error": "This sort of defect wasn't checked systematically, but donors' levels deeper than 0.1 eV were 0.3 eV from measured ones on average, and anion vacancies' 0.5 eV."}}, "run_times": {"this_property": ["Our DFT code, r²SCAN single point (20 atoms, 24 k-points): 12 s on 4 vCPUs (AMD EPYC).", "Our DFT code, HSE06 single point with band energies (20 atoms, 30 k-points, bands at 5 k-points): 3.9 min on 32 vCPUs (AMD EPYC).", "Our DFT code, r²SCAN single point with band energies (20 atoms, 60 k-points, bands at 4 k-points): 14 s on 16 vCPUs (AMD EPYC).", "Our DFT code, r²SCAN DFPT Γ-point phonons, permittivity and Born charges with their ground state (20 atoms, 40 k-points, further k-points of its own for the field's response): 1.8 min on 16 vCPUs (AMD EPYC).", "pydefect, finite-size charge corrections, 6 runs: 2 to 3 s each on 4 vCPUs, summing to 13 s.", "Its runs, timed or not, include those on the perfect crystal, and the semilocal search for the defect's structures."]}}